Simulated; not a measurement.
{"formula": "Na3HO", "space_group": "P2_1/m", "property": "effective masses", "method": {"name": "r²SCAN without spin–orbit coupling or phonons, as the bare bands' conductivity masses, averaged over each edge's carriers at 300 K", "program": "The DFT code and BoltzTraP2 26.3.1", "known_error": "In our tests against HSE06 with spin–orbit coupling, r²SCAN's mean masses were 8% off for the electrons of 12 semiconductors and 13% off for the holes of nine, which were mostly too light."}, "notes": ["A carrier's mass is the harmonic mean over directions.", "The distance to the next band is the least at one k-point, among the states within 0.1 eV of the edge.", "Values are capped at 50 mₑ. A heavier mass is only rough, and the interpolation's noise can make it far too light.", "Coordinates of k are in the reciprocal axes of the conventional cell.", "The remaining notes are on the crystal's structure and ground state.", "The gap in r²SCAN is typically 20 to 30% too narrow, by our tests."], "values": {"electron_mass_mₑ": 0.66, "electron_masses_by_direction_mₑ": {"at 8° from [101]": 0.54, "at 11° from [10−1]": 0.72, "along b": 0.76}, "electron_density_of_states_mass_mₑ": 1.0, "effective_density_of_conduction_states_at_300_K_per_cm3": 2.6e+19, "conduction_bottom_at": "near k = (0.29, 0, −0.4)", "distance_to_the_next_conduction_band_eV": 1.21, "hole_mass_mₑ": 2.3, "hole_masses_by_direction_mₑ": {"along b": 0.78, "along a": "over 50", "normal to the ab plane": "over 50"}, "hole_density_of_states_mass_mₑ": 11, "effective_density_of_valence_states_at_300_K_per_cm3": 8.8e+20, "valence_top_at": "Γ", "distance_to_the_next_valence_band_eV": 0.0}, "structure": {"cell": {"a": 6.352, "b": 3.361, "c": 6.674, "beta": 94.36}, "sites": [["Na", "2e", 0.0126, 0.25, 0.1659], ["Na", "2e", 0.6215, 0.25, 0.8978], ["Na", "2e", 0.6787, 0.25, 0.3716], ["O", "2e", 0.2386, 0.25, 0.8806], ["H", "2e", 0.3104, 0.25, 0.3681]], "relaxed_in": "r²SCAN", "starting_structure": "a calculated one from the Alexandria database"}, "ground_state": {"method": "r²SCAN", "program": "dft", "energy_above_hull_meV_per_atom": 69, "magnetic_order": "none"}, "notes_on_the_results": {"notes": ["Holes, whose edge lies at Γ: 0.78 mₑ along b, 82 along a and 5300 normal to the ab plane, with a harmonic mean of 2.32. Their density-of-states mass, with all bands and valleys, is 10.7 mₑ. At the edge's own wavevector, the next band lies 0.05 eV lower. Among the states within 0.1 eV of the edge, that vertical distance falls to zero."]}, "run_times": {"this_property": ["r²SCAN single point with band energies, 2 runs (10 atoms, 72 k-points): 7 s (bands at 1 k-point) and 13 s (bands at 110 k-points) on 4 vCPUs (Intel Xeon).", "r²SCAN single point with band energies, 4 runs (10 atoms, 72 k-points): from 3 s (bands at 282 k-points) to 10 s (bands at 320 k-points) on 16 vCPUs, summing to 24 s.", "BoltzTraP2, band interpolation and Boltzmann transport (10 atoms, 3 bands, 606 irreducible k-points): 6 s on 4 vCPUs (AMD EPYC).", "Together these used 8.1 vCPU-minutes."]}}